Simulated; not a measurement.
{"formula": "SrMg8Ga4", "space_group": "I4/mmm", "property": "Bader charges", "method": {"name": "r²SCAN, with Bader's analysis of the density", "program": "our DFT code", "known_error": "In our tests on over 100 crystals, our DFT code's and VASP's mean charges of an element differed by 0.01 e in the median, and by about 0.3 e at most, in perchlorates, where our DFT code's match a calculation with all the electrons."}, "notes": ["A Bader charge is not an oxidation state: in a salt it's usually smaller, and in an alloy it also counts how the atoms share the space.", "Our own script averages the atoms' charges, and gives any maximum of the density on a bond between two like atoms of a non-metal or metalloid to those atoms.", "Electrons between the atoms, as in an electride, count as an atom's unless the density has a maximum there."], "caution": "Some of these results are doubtful; see the notes after them.", "structure": {"cell": {"a": 9.833, "c": 5.737}, "sites": [["Sr", "2a", 0, 0, 0], ["Mg", "8i", 0.3508, 0, 0], ["Mg", "8j", 0.2814, 0.5, 0], ["Ga", "8f", 0.25, 0.25, 0.25]], "relaxed_in": "r²SCAN", "starting_structure": "a calculated one from the Alexandria database"}, "values": {"mean_charges_e": {"Sr": 1.22, "Mg": null, "Ga": -2.43}, "mean_basin_volumes_Å3": {"Sr": 21.5, "Mg": 10.3, "Ga": 40.5}, "electrons_outside_the_atoms_per_formula_unit": null}, "ground_state": {"method": "r²SCAN", "program": "our DFT code", "energy_above_hull_meV_per_atom": 45, "magnetic_order": "none"}, "notes_on_the_results": {"notes": ["The density has maxima away from the nuclei, whose 1.13 electrons per formula unit belong to no atom.", "Some are so faint that a small change of the density could remove them. Mg has +1.20 e with them and about +1.06 without, so its charge is not settled.", "The basins leave out 4% of the cell, where the density is under 0.001 electrons per bohr³ or belongs to no atom."]}, "run_times": {"this_property": ["Our DFT code, r²SCAN single point with Bader charges (13 atoms, 320 k-points): 28 s on 4 vCPUs (AMD EPYC)."]}}